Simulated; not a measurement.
{"material": "amorphous Si₆₇C₂₅O₈ at 2.517 g/cm³", "family": "covalent amorphous films", "design": {"base": "Si", "second": "C", "second_percent": 25, "third": "O", "third_percent": 8, "fourth": null, "fourth_percent": 0, "packing": 102}, "nominal_atomic_percent": {"C": 25.0, "O": 8.0, "Si": 67.0}, "method": "One cell of this glass, which learned potentials quenched from the melt and DFT then relaxed. One cell's values scatter about the glass's. Springs hindered gas molecules from forming while it was hot, and O from bonding to C or H. The density is an input. So fast a quench leaves far more dangling bonds than a real film has, and the composition may really crystallise or unmix. VASP then calculated the cells in r²SCAN+rVV10 at one k-point, without spin. A cell counts as relaxed if no force is over 0.15 eV/Å. A learned potential proposes how the ions follow a strain or a field, and directions in which it slides are pinned. That can leave one cell's modulus a fifth too high. The moduli are Voigt's averages, an upper bound. Neighbours are counted within 0.4 Å of the sum of their covalent radii but not across four-membered rings, and their means are over the atoms other than hydrogen. The mean bond length averages each kind of bond's median, and leaves out bonds to hydrogen. The formation energy is from the elements' crystals and molecules, whose runs had their own cutoff and k-meshes, with no correction. The electrons' responses are plain r²SCAN's. The spectrum is of independent electrons on a finer mesh, with the empty bands raised by HSE06's shift. The index is at 633 nm, from ε∞ in a finite field, with that spectrum's dispersion. A defect's absorption can pull a cell's index below √ε∞.", "check_against_measurements": {"summary": "Against measurements on deposited films, at their measured densities, this method's mean error, and its root-mean-square error in a change, were: Young's modulus 15% high and 31% (9 cases, and 4 with no value); index 31% high and 76% (10 cases, and 7 with no value); dielectric constant κ 4% low and 23% (13 cases, and 1 with no value). Over amorphous materials of all sorts, they were 1% high and 2% for 50 bond lengths, and 1% high and 13% for 53 coordination numbers. The index did no better than predicting no change. No formation energy or thermal conductivity was compared.", "properties": {"Young's modulus": {"bar": "missed, with an error in a change of 31%, against a bar of 22% and 143% for predicting no change", "least_change_taken_as_resolved": "37%"}, "dielectric constant κ": {"bar": "missed, with an error in a change of 23%, against a bar of 15% and 40% for predicting no change", "least_change_taken_as_resolved": "27%"}, "mean bond length": {"bar": "missed, with an error in a change of 2.7% among films, against a bar of 2% and 22% for predicting no change", "least_change_taken_as_resolved": "4%"}, "mean coordination number": {"bar": "missed, with an error in a change of 13% (15% among films), against a bar of 10% and 69% for predicting no change", "least_change_taken_as_resolved": "17%"}}, "failed": {"refractive index": "an error in a change of 76%, against a bar of 3.5% and 18% for predicting no change"}}, "atoms_in_the_cell": {"C": 25, "O": 8, "Si": 67}, "density_g_per_cm3": 2.517, "youngs_modulus_gpa": 157.096, "mean_coordination": 3.78, "mean_bond_length_angstrom": 2.088, "formation_energy_ev_per_atom": -0.072, "pressure_gpa": -4.816, "bulk_modulus_gpa": 89.481, "shear_modulus_gpa": 65.056, "failures": [], "structure_from_the_learned_potential": {"cubic_cell_side_angstrom": 11.508, "positions_angstrom": {"C": [[9.058, 11.14, 3.355], [10.712, 2.843, 10.283], [5.948, 5.942, 3.239], [3.647, 1.032, 6.156], [5.504, 3.587, 1.681], [6.389, 10.829, 2.438], [1.141, 9.565, 3.668], [3.642, 3.746, 7.565], [5.349, 0.17, 8.563], [6.231, 8.454, 4.63], [6.403, 2.547, 6.956], [2.057, 5.084, 5.04], [8.021, 8.055, 2.543], [4.674, 3.466, 4.696], [4.734, 6.131, 6.11], [3.462, 7.7, 3.765], [5.487, 3.127, 9.895], [3.144, 1.852, 10.281], [10.451, 7.327, 8.164], [5.64, 0.941, 0.324], [1.213, 6.565, 2.184], [6.392, 11.319, 5.541], [8.548, 0.517, 7.686], [7.315, 2.169, 3.898], [3.129, 10.605, 1.579]], "O": [[7.792, 2.741, 11.37], [8.167, 3.627, 8.929], [3.875, 10.369, 4.243], [4.006, 8.713, 6.527], [9.07, 4.923, 11.002], [5.325, 8.331, 1.827], [4.664, 1.117, 3.289], [2.018, 8.278, 8.263]], "Si": [[5.918, 10.043, 9.369], [0.213, 8.444, 2.235], [9.573, 9.189, 5.503], [9.45, 9.132, 3.134], [1.966, 1.6, 5.403], [2.764, 6.084, 1.088], [8.097, 8.024, 10.336], [2.844, 3.591, 4.142], [5.594, 2.619, 3.336], [6.451, 9.042, 2.797], [7.873, 10.315, 10.552], [2.412, 2.319, 0.472], [0.117, 3.78, 8.902], [2.071, 0.474, 9.636], [6.144, 2.755, 0.124], [6.892, 4.898, 2.0], [5.532, 5.089, 4.826], [10.199, 11.449, 4.82], [0.541, 3.66, 11.49], [8.599, 3.086, 2.786], [6.97, 8.108, 8.095], [4.935, 1.274, 10.071], [7.104, 9.569, 5.834], [3.565, 11.479, 7.784], [8.028, 5.44, 5.693], [3.15, 5.284, 6.712], [11.408, 5.237, 1.78], [10.214, 8.755, 9.45], [4.641, 0.113, 4.907], [9.443, 11.169, 9.003], [4.579, 7.814, 5.295], [2.273, 5.198, 10.362], [9.009, 7.446, 7.032], [7.353, 0.223, 3.88], [10.211, 4.581, 3.69], [0.157, 2.688, 6.772], [9.522, 1.519, 6.458], [7.743, 2.918, 5.641], [1.896, 6.639, 3.957], [1.97, 6.601, 8.37], [3.674, 3.496, 9.382], [0.22, 4.744, 5.537], [4.288, 8.594, 10.141], [9.272, 0.806, 1.85], [3.417, 9.135, 8.009], [7.301, 7.018, 4.004], [0.16, 6.851, 6.809], [4.546, 6.986, 2.413], [8.061, 6.937, 1.008], [11.222, 6.084, 9.324], [0.865, 11.48, 3.947], [11.176, 0.983, 10.036], [8.913, 3.452, 10.378], [6.751, 0.726, 7.294], [11.16, 11.451, 0.604], [3.528, 3.911, 1.772], [0.415, 8.234, 4.884], [10.067, 6.128, 0.055], [6.198, 5.943, 7.351], [2.928, 9.474, 3.214], [6.566, 3.688, 8.461], [0.285, 9.266, 11.447], [4.59, 2.696, 6.431], [4.786, 0.047, 1.78], [2.615, 10.031, 11.207], [1.683, 0.433, 1.735], [7.237, 0.018, 0.883]]}}, "structure_relaxed_by_dft": {"cubic_cell_side_angstrom": 11.508, "positions_angstrom": {"C": [[9.046, 11.112, 3.345], [10.728, 2.838, 10.278], [5.953, 5.933, 3.245], [3.632, 1.041, 6.151], [5.502, 3.582, 1.677], [6.377, 10.834, 2.444], [1.166, 9.587, 3.705], [3.62, 3.752, 7.584], [5.325, 0.156, 8.558], [6.246, 8.46, 4.649], [6.407, 2.554, 6.958], [2.055, 5.101, 5.058], [8.02, 8.044, 2.547], [4.687, 3.467, 4.703], [4.703, 6.146, 6.12], [3.465, 7.692, 3.769], [5.5, 3.114, 9.893], [3.142, 1.851, 10.316], [10.43, 7.33, 8.155], [5.63, 0.924, 0.324], [1.22, 6.589, 2.186], [6.379, 11.335, 5.546], [8.539, 0.57, 7.73], [7.319, 2.162, 3.888], [3.125, 10.584, 1.564]], "O": [[7.802, 2.745, 11.367], [8.181, 3.667, 8.928], [3.895, 10.365, 4.23], [4.026, 8.76, 6.508], [9.079, 4.943, 10.999], [5.337, 8.322, 1.829], [4.646, 1.126, 3.279], [1.997, 8.272, 8.196]], "Si": [[5.891, 10.018, 9.349], [0.223, 8.452, 2.239], [9.601, 9.14, 5.494], [9.445, 9.12, 3.149], [1.975, 1.621, 5.379], [2.779, 6.092, 1.09], [8.122, 8.001, 10.338], [2.851, 3.62, 4.14], [5.591, 2.612, 3.338], [6.453, 9.051, 2.809], [7.844, 10.296, 10.552], [2.418, 2.294, 0.504], [0.153, 3.775, 8.888], [2.06, 0.485, 9.636], [6.141, 2.738, 0.115], [6.9, 4.888, 1.992], [5.483, 5.105, 4.835], [10.203, 11.433, 4.807], [0.567, 3.663, 11.499], [8.626, 3.038, 2.768], [6.946, 8.091, 8.13], [4.94, 1.259, 10.075], [7.118, 9.598, 5.843], [3.527, 11.493, 7.777], [8.005, 5.452, 5.708], [3.125, 5.287, 6.728], [11.425, 5.28, 1.74], [10.245, 8.775, 9.46], [4.631, 0.106, 4.922], [9.414, 11.191, 9.038], [4.584, 7.83, 5.291], [2.299, 5.184, 10.388], [8.962, 7.417, 7.036], [7.339, 0.222, 3.88], [10.265, 4.552, 3.635], [0.162, 2.679, 6.748], [9.521, 1.515, 6.457], [7.739, 2.905, 5.636], [1.881, 6.658, 3.974], [1.996, 6.598, 8.426], [3.689, 3.49, 9.403], [0.211, 4.757, 5.522], [4.272, 8.549, 10.118], [9.256, 0.782, 1.833], [3.403, 9.151, 7.977], [7.29, 7.015, 4.026], [0.194, 6.897, 6.83], [4.551, 6.987, 2.41], [8.048, 6.937, 1.005], [11.256, 6.082, 9.289], [0.872, 11.5, 3.947], [11.18, 0.969, 10.012], [8.926, 3.465, 10.372], [6.744, 0.738, 7.304], [11.174, 11.455, 0.586], [3.534, 3.914, 1.778], [0.434, 8.254, 4.901], [10.067, 6.165, 0.037], [6.168, 5.924, 7.359], [2.939, 9.469, 3.217], [6.575, 3.687, 8.461], [0.285, 9.249, 11.449], [4.589, 2.698, 6.446], [4.773, 0.048, 1.78], [2.621, 10.019, 11.177], [1.687, 0.41, 1.741], [7.23, 11.503, 0.871]]}}, "run_times": ["melt and quenches on learned NEPs in LAMMPS, and an anneal on PET-MAD-S 1.6, 6 runs (100 atoms): 2,447 to 6,080 s each on 4 vCPUs (AMD EPYC, Intel Xeon).", "r²SCAN+rVV10 relaxation in VASP, 6 runs (100 atoms): 476 to 1,399 s each on 16 vCPUs (AMD EPYC).", "r²SCAN response to a field in VASP, 3 runs (100 atoms): 1,345 to 1,698 s each on 16 vCPUs (AMD EPYC, Intel Xeon).", "r²SCAN+rVV10 force constants in VASP, 3 runs (100 atoms): 456 to 840 s each on 16 vCPUs (Intel Xeon).", "r²SCAN+rVV10 elastic constants in VASP, 6 runs (100 atoms): 693 to 1,302 s each on 16 vCPUs (AMD EPYC, Intel Xeon).", "HSE06 levels in VASP, 4 runs (100 atoms): 109 to 190 s each on 16 vCPUs (AMD EPYC, Intel Xeon).", "r²SCAN optical spectrum in VASP, 4 runs (100 atoms): 446 to 565 s each on 16 vCPUs (AMD EPYC, Intel Xeon).", "r²SCAN response to a field in VASP (again, by damped steps, as the Born charges had missed their sum rule) (100 atoms): 5,309 s on 16 vCPUs (AMD EPYC).", "r²SCAN response to a field in VASP, with no result: 91 s on 16 vCPUs (Intel Xeon)."]}